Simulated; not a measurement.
{"formula": "La3Au4Zn4", "space_group": "Immm", "property": "orbital make-up of the electronic states", "method": {"name": "r²SCAN, with Löwdin's projections of the states", "program": "our DFT code", "known_error": "In our tests on 61 crystals, our DFT code and VASP agreed within 0.05 eV on a centre and 1 point on a share nine times in ten, but another choice of orbitals often changes a share by 10 to 60% of itself, and typically moves a centre by 0.1 eV, or by 0.3 for an early metal's d and 0.7 for a metal's p."}, "notes": ["Our DFT code projects the states on free atoms' orbitals, made orthogonal by Löwdin's method, and our own script averages over energy, so counts and shares are approximate.", "A shell's centre is the mean energy of the middle 80% of its filled states, over all its element's atoms, and its marks are the means around their 10% and 90% points. Its count includes its share of the bonds, so a formally empty shell has one too.", "In our tests against measurement (in arXiv:1505.05245 and arXiv:2007.11150), r²SCAN put the d states of Zn and Cd 1.6 to 3.2 eV too high.", "Energies are from the Fermi level, and states are counted down to −12 eV, or −17 for La 5d and Zn 3d. A shell may have gaps between its marks, so its centre is a mean and needn't be a level. Weight in a distant band can pull a mark far out, and the centre too.", "Densities of states are of both spins, and are converged to about 5%, except beside narrow peaks and in dips. Those at the Fermi level are averaged over about 0.1 eV, so beside a steep edge they take in its tail.", "The d shell of La is wide enough to take in part of the neighbours' states, so its weight in the filled states and at the Fermi level can be too high.", "The f shell of La is empty in the free atom, so its count is mixed in from other states, and its weight in the filled states and at the Fermi level depends much on the projection.", "These states are calculated without spin–orbit coupling, which would split Au 5d."], "caution": "Some of these results are doubtful; see the notes after them.", "structure": {"cell": {"a": 3.983, "b": 4.479, "c": 27.557}, "sites": [["La", "2a", 0, 0, 0], ["La", "4j", 0.5, 0, 0.3519], ["Au", "4i", 0, 0, 0.4485], ["Au", "4j", 0.5, 0, 0.1926], ["Zn", "4i", 0, 0, 0.2537], ["Zn", "4j", 0.5, 0, 0.0978]], "relaxed_in": "r²SCAN", "starting_structure": "a calculated one from the Alexandria database"}, "values": {"filled_shells": {"La 5d": {"electrons_per_atom": 2.4, "centre_eV": -2.42, "lower_mark_eV": -6.1, "upper_mark_eV": -0.3}, "La 4f": {"electrons_per_atom": 0.2, "centre_eV": -1.91, "lower_mark_eV": -5.5, "upper_mark_eV": -0.2}, "Au 5d": {"electrons_per_atom": 9.6, "centre_eV": -5.0, "lower_mark_eV": -6.3, "upper_mark_eV": -4.1}, "Zn 3d": {"electrons_per_atom": 10.0, "centre_eV": -7.49, "lower_mark_eV": -7.7, "upper_mark_eV": -6.7}}, "states_at_the_fermi_level_per_eV_per_atom": 0.55, "mean_states_per_eV_per_atom_in_ranges_from_the_fermi_level": {"−1.5 to 0 eV": 0.44, "−0.3 to 0 eV": 0.56, "0 to 0.3 eV": 0.66, "0 to 1.5 eV": 0.71}, "shares_at_the_fermi_level_percent": {"La 5d": 46, "La 4f": 6, "Au 5d": 4, "the rest": 43}, "states_at_the_fermi_level_per_eV_per_atom_of_its_element": {"La 5d": 0.93, "La 4f": 0.13, "Au 5d": 0.054, "Zn 3d": 0.007}}, "ground_state": {"method": "r²SCAN", "program": "our DFT code", "energy_above_hull_meV_per_atom": 5, "magnetic_order": "none"}, "notes_on_the_results": {"notes": ["Within 1.5 eV of the Fermi level the density of states, per eV and atom and averaged over about 0.1 eV, is highest (0.81) at +0.70 eV. Within 1.5 eV of the Fermi level it is lowest (0.21) at −1.45 eV.", "The rest of the states lies in shells that aren't named, such as most elements' outer s, or in no orbital, as between the atoms. At the Fermi level it is so large that the named shells are a poor description. Most metals' empty p shells aren't projected on, so their neighbours' counts and shares take in part of that weight."]}, "run_times": {"this_property": ["Our DFT code, r²SCAN single point with density of states (11 atoms, 9×9×9 k-mesh, 17×17×17 k-mesh for the density of states): 84 s on 16 vCPUs (AMD EPYC)."]}}